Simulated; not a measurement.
{"formula": "Mg14CoAlO16", "space_group": "Pmmm", "property": "orbital make-up of the electronic states", "method": {"name": "r²SCAN+U (U = 2.3 eV on Co), with Löwdin's projections of the states", "program": "our DFT code", "known_error": "In our tests on eleven compounds of Cr to Ni, VASP's U, which acts on other orbitals than our DFT code's, gave the d states 1 to 9 points more of the valence edge, in one made the lowest empty state another band's, and moved the d states' centre up by up to 0.4 eV and the anion's p down by up to 0.6 in the five where those were compared, while another choice of orbitals often changes a share by 10 to 60% of itself."}, "notes": ["Our DFT code projects the states on free atoms' orbitals, made orthogonal by Löwdin's method, and our own script averages over energy, so counts and shares are approximate.", "A shell's centre is the mean energy of the middle 80% of its filled states, over all its element's atoms, and its marks are the means around their 10% and 90% points. Its count includes its share of the bonds, so a formally empty shell has one too.", "What a shell has below the lowest energy that is counted, as in the 2s bands of N, O and F, is left out, so its count can be short.", "Energies are from the valence-band top, and states are counted down to −12 eV. A shell may have gaps between its marks, so its centre is a mean and needn't be a level. Weight in a distant band can pull a mark far out, and the centre too.", "The U lowers the filled states of the shell that it acts on and raises the empty ones, so these figures depend on its size.", "The shares of the highest filled and the lowest empty state are means over any states that are degenerate with them. Those within 0.3 eV can differ, since a flatter band nearby can outweigh that state.", "The remaining notes are on the crystal's structure and ground state.", "In our tests on oxides, the gap in r²SCAN with a U missed measured ones by 0.5 eV on average, and was about as often too wide as too narrow.", "r²SCAN+U can choose the wrong magnetic order, or give one to a crystal that really has none."], "caution": "Some of these results are doubtful; see the notes after them.", "structure": {"cell": {"a": 4.193, "b": 8.397, "c": 8.416}, "sites": [["Mg", "1a", 0, 0, 0], ["Mg", "1c", 0, 0, 0.5], ["Mg", "2o", 0.5, 0.2537, 0], ["Mg", "2p", 0.5, 0.2504, 0.5], ["Mg", "2s", 0.5, 0, 0.2479], ["Mg", "2t", 0.5, 0.5, 0.2434], ["Mg", "4u", 0, 0.2522, 0.2448], ["Co", "1e", 0, 0.5, 0], ["Al", "1g", 0, 0.5, 0.5], ["O", "1b", 0.5, 0, 0], ["O", "1d", 0.5, 0, 0.5], ["O", "1f", 0.5, 0.5, 0], ["O", "1h", 0.5, 0.5, 0.5], ["O", "2m", 0, 0.2384, 0], ["O", "2n", 0, 0.2644, 0.5], ["O", "2q", 0, 0, 0.2559], ["O", "2r", 0, 0.5, 0.2811], ["O", "4v", 0.5, 0.2512, 0.2511]], "relaxed_in": "r²SCAN+U (U = 2.3 eV on Co)", "starting_structure": "a calculated one from the Materials Project"}, "values": {"filled_shells": {"Co 3d": {"electrons_per_atom": 7.9, "centre_eV": -1.04, "lower_mark_eV": -4.0, "upper_mark_eV": -0.1}, "Al 3p": {"electrons_per_atom": 0.7, "centre_eV": -7.46, "lower_mark_eV": -8.4, "upper_mark_eV": -5.7}, "O 2p": {"electrons_per_atom": 5.5, "centre_eV": -5.58, "lower_mark_eV": -7.6, "upper_mark_eV": -4.2}}, "shares_within_0.3_eV_of_the_valence_band_top_percent": {"Co 3d": 91, "O 2p": 8, "the rest": 2}, "shares_within_0.3_eV_of_the_conduction_band_bottom_percent": {"O 2p": 4, "Co 3d": 1, "the rest": 95}, "shares_of_the_highest_filled_state_percent": {"Co 3d": 90, "O 2p": 9, "the rest": 1}, "shares_of_the_lowest_empty_state_percent": {"Co 3d": 1, "O 2p": 1, "the rest": 98}}, "ground_state": {"method": "r²SCAN+U", "program": "our DFT code", "energy_above_hull_meV_per_atom": 62, "magnetic_order": "antiferromagnetic"}, "notes_on_the_results": {"notes": ["The rest of the states lies in shells that aren't named, such as most elements' outer s, or in no orbital, as between the atoms. At the conduction-band bottom it is so large that the named shells are a poor description. Most metals' empty p shells aren't projected on, so their neighbours' counts and shares take in part of that weight.", "The remaining notes are on the crystal's structure and ground state.", "The lowest calculated mixture of competing phases rests on the fitted energy of Co, with which that metal's compounds are usually off by 0.1 eV for each of its atoms, and seldom by over 0.3. Alloys and other metal-rich compounds of Co are left out in r²SCAN+U, and one of them might lower the mixture."]}, "run_times": {"this_property": ["Our DFT code, r²SCAN+U single point with density of states (64 atoms, 4×4×4 k-mesh, 8×8×8 k-mesh for the density of states, spin-polarised): 4.1 min on 16 vCPUs (AMD EPYC)."]}}